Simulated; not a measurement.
{"material": "amorphous In₅₅Sn₄₅ oxide", "family": "amorphous oxide semiconductors", "design": {"base": "Sn", "second": "In", "second_percent": 55, "third": null, "third_percent": 0, "fourth": null, "fourth_percent": 0}, "nominal_atomic_percent": {"In": 20.18, "O": 63.3, "Sn": 16.51}, "method": "One cell of this glass, which learned potentials quenched from the melt and DFT then relaxed. One cell's values scatter about the glass's. Springs kept the hot anions from pairing. So fast a quench leaves more disorder than a real glass has, and the composition may really crystallise or unmix. VASP then calculated the cells in r²SCAN+rVV10 at one k-point, without spin. A learned potential proposes how the ions follow a strain or a field, and directions in which it slides are pinned. That can leave one cell's modulus a fifth too high. The moduli are Voigt's averages, an upper bound. Neighbours are counted within 1.32 times the cation's usual distance to its three nearest anions, and their means are over the cations. The mean bond length averages each kind of bond's median. The formation energy is from the elements' crystals and molecules, with no correction. The electrons' responses are plain r²SCAN's. The spectrum is of independent electrons on a finer mesh, with the empty bands raised by HSE06's shift. Tauc's line is fitted where α is 30,000 to 200,000 per cm, and no gap is given where it ends well below the cells' lowest transitions. The index is at 633 nm, from ε∞ in a finite field, with that spectrum's dispersion.", "check_against_measurements": {"summary": "Against measurements on dense films and bulk glasses of oxides and oxynitrides, this method's mean error, and its root-mean-square error in a change, were: density 1% low and 5% (45 cases); Young's modulus 18% low and 21% (29 cases); index 1% high and 3% (34 cases); dielectric constant κ 3% low and 37% (76 cases); Tauc gap 13% low and 23% (31 cases, and 1 with no value). Over amorphous materials of all sorts, they were 1% high and 2% for 50 bond lengths, and 1% high and 13% for 53 coordination numbers. No formation energy or thermal conductivity was compared.", "properties": {"density": {"bar": "met", "least_change_taken_as_resolved": "12%"}, "Young's modulus": {"bar": "missed, with an error in a change of 21% (23% among films), against a bar of 11% and 64% for predicting no change", "least_change_taken_as_resolved": "26%"}, "refractive index": {"bar": "missed, with an error in a change of 4.1% among films, against a bar of 3.5% and 19% for predicting no change", "least_change_taken_as_resolved": "7%"}, "dielectric constant κ": {"bar": "missed, with an error in a change of 37% (45% among films), against a bar of 15% and 90% for predicting no change", "least_change_taken_as_resolved": "57%"}, "mean bond length": {"bar": "missed, with an error in a change of 2.7% among films, against a bar of 2% and 22% for predicting no change", "least_change_taken_as_resolved": "4%"}, "mean coordination number": {"bar": "missed, with an error in a change of 13% (15% among films), against a bar of 10% and 69% for predicting no change", "least_change_taken_as_resolved": "17%"}}}, "atoms_in_the_cell": {"In": 20, "O": 62, "Sn": 16}, "density_g_per_cm3": 6.714, "youngs_modulus_gpa": 120.348, "mean_coordination": 5.722, "mean_bond_length_angstrom": 2.114, "formation_energy_ev_per_atom": -1.795, "bulk_modulus_gpa": 122.554, "shear_modulus_gpa": 45.029, "failures": [], "structure_from_the_learned_potential": {"cubic_cell_side_angstrom": 10.876, "positions_angstrom": {"In": [[2.763, 5.422, 6.492], [7.486, 6.983, 4.353], [4.541, 9.234, 5.364], [7.948, 3.694, 3.432], [4.944, 1.875, 3.077], [2.181, 0.227, 3.468], [8.275, 4.438, 6.96], [0.033, 8.749, 10.177], [2.909, 4.744, 3.257], [3.073, 2.655, 0.436], [8.318, 6.578, 9.677], [10.04, 0.546, 4.926], [7.293, 10.155, 2.782], [5.674, 5.216, 1.202], [4.579, 0.457, 7.881], [2.811, 10.331, 0.192], [1.396, 10.786, 7.325], [7.621, 9.33, 6.716], [6.931, 1.444, 5.979], [2.637, 8.134, 8.032]], "O": [[0.754, 1.344, 2.515], [3.708, 1.216, 4.598], [1.844, 6.115, 8.387], [6.881, 9.691, 0.436], [3.338, 9.837, 7.016], [5.622, 2.245, 7.536], [1.23, 6.924, 0.026], [1.505, 3.764, 6.999], [3.698, 4.089, 5.226], [7.278, 3.895, 1.402], [5.475, 9.199, 3.457], [9.663, 7.691, 0.711], [9.724, 5.172, 10.547], [8.305, 8.354, 3.092], [0.994, 8.628, 6.635], [0.823, 9.748, 1.112], [6.458, 1.016, 1.944], [5.752, 10.62, 6.261], [3.701, 6.162, 1.388], [4.083, 7.339, 9.4], [9.28, 10.674, 1.97], [8.057, 10.741, 4.891], [8.977, 7.921, 5.862], [1.291, 4.521, 1.795], [4.956, 2.117, 10.277], [0.869, 6.31, 5.602], [4.732, 10.43, 9.813], [3.02, 6.721, 3.912], [9.668, 4.861, 2.634], [4.497, 4.622, 10.382], [9.514, 2.437, 4.092], [0.203, 9.631, 4.032], [10.059, 5.289, 7.687], [10.247, 0.222, 7.095], [4.097, 8.778, 0.926], [9.924, 2.568, 1.111], [3.495, 0.79, 1.769], [2.89, 9.184, 3.942], [1.961, 4.098, 10.104], [1.676, 1.237, 10.663], [8.502, 2.429, 6.947], [2.781, 1.518, 7.559], [7.566, 0.026, 8.017], [1.766, 9.567, 9.272], [5.871, 6.412, 2.963], [1.223, 0.888, 5.337], [7.856, 1.644, 10.166], [6.445, 2.579, 4.322], [7.898, 5.077, 5.004], [4.798, 5.02, 7.666], [6.323, 8.437, 8.464], [3.835, 7.264, 6.517], [6.24, 7.879, 5.807], [9.723, 7.868, 8.713], [7.375, 4.217, 9.342], [7.506, 6.197, 7.718], [0.376, 7.289, 2.852], [10.066, 10.793, 9.945], [4.186, 3.554, 2.065], [10.075, 2.819, 9.223], [1.51, 3.442, 4.195], [6.579, 6.779, 10.819]], "Sn": [[10.102, 8.893, 2.372], [10.755, 0.749, 0.771], [5.568, 8.491, 10.356], [0.574, 4.211, 8.681], [5.617, 6.83, 7.483], [5.49, 3.617, 8.944], [8.614, 3.445, 10.772], [6.257, 0.664, 10.863], [9.132, 1.098, 8.523], [0.044, 3.229, 2.883], [2.889, 5.934, 10.358], [2.512, 2.474, 5.736], [10.785, 5.985, 1.302], [10.431, 7.159, 6.948], [4.303, 7.731, 2.649], [1.38, 7.928, 4.513]]}}, "structure_relaxed_by_dft": {"cubic_cell_side_angstrom": 10.866, "positions_angstrom": {"In": [[2.781, 5.409, 6.479], [7.494, 6.975, 4.356], [4.538, 9.259, 5.354], [7.939, 3.706, 3.428], [4.93, 1.863, 3.067], [2.168, 0.214, 3.464], [8.254, 4.42, 6.981], [0.041, 8.742, 10.163], [2.913, 4.737, 3.253], [3.052, 2.65, 0.445], [8.314, 6.601, 9.685], [10.022, 0.55, 4.929], [7.281, 10.143, 2.768], [5.669, 5.209, 1.207], [4.579, 0.463, 7.884], [2.811, 10.322, 0.191], [1.391, 10.771, 7.325], [7.625, 9.339, 6.722], [6.904, 1.465, 5.95], [2.641, 8.124, 8.022]], "O": [[0.765, 1.351, 2.504], [3.713, 1.183, 4.6], [1.838, 6.107, 8.374], [6.879, 9.679, 0.438], [3.337, 9.832, 7.008], [5.604, 2.263, 7.509], [1.227, 6.919, 0.025], [1.51, 3.753, 6.987], [3.716, 4.064, 5.213], [7.282, 3.904, 1.397], [5.461, 9.203, 3.446], [9.646, 7.683, 0.701], [9.718, 5.173, 10.533], [8.294, 8.338, 3.071], [0.996, 8.614, 6.621], [0.829, 9.736, 1.118], [6.45, 1.018, 1.932], [5.76, 10.622, 6.27], [3.686, 6.154, 1.398], [4.069, 7.34, 9.407], [9.271, 10.673, 1.967], [8.04, 10.734, 4.889], [8.971, 7.918, 5.85], [1.297, 4.506, 1.787], [4.949, 2.116, 10.257], [0.862, 6.29, 5.59], [4.721, 10.419, 9.815], [3.015, 6.707, 3.925], [9.662, 4.869, 2.641], [4.499, 4.634, 10.361], [9.5, 2.431, 4.08], [0.196, 9.622, 4.03], [10.045, 5.278, 7.675], [10.222, 0.197, 7.091], [4.087, 8.766, 0.935], [9.923, 2.576, 1.109], [3.49, 0.786, 1.768], [2.882, 9.166, 3.93], [1.96, 4.092, 10.093], [1.668, 1.235, 10.645], [8.487, 2.406, 6.945], [2.778, 1.517, 7.558], [7.546, 10.863, 8.085], [1.771, 9.56, 9.26], [5.866, 6.407, 2.972], [1.219, 0.879, 5.339], [7.865, 1.644, 10.174], [6.43, 2.588, 4.296], [7.881, 5.065, 5.021], [4.798, 5.025, 7.645], [6.307, 8.432, 8.461], [3.834, 7.262, 6.502], [6.24, 7.887, 5.792], [9.724, 7.862, 8.698], [7.369, 4.205, 9.323], [7.503, 6.198, 7.723], [0.384, 7.282, 2.843], [10.064, 10.779, 9.934], [4.188, 3.549, 2.055], [10.069, 2.814, 9.202], [1.516, 3.426, 4.189], [6.572, 6.777, 10.823]], "Sn": [[10.091, 8.886, 2.363], [10.743, 0.753, 0.768], [5.558, 8.484, 10.351], [0.576, 4.213, 8.665], [5.621, 6.834, 7.457], [5.481, 3.624, 8.929], [8.612, 3.45, 10.759], [6.262, 0.664, 10.842], [9.118, 1.089, 8.518], [0.046, 3.227, 2.881], [2.885, 5.931, 10.349], [2.519, 2.458, 5.73], [10.78, 5.978, 1.3], [10.419, 7.144, 6.938], [4.296, 7.72, 2.655], [1.37, 7.918, 4.514]]}}, "run_times": ["melt and quench on the learned potential PET-MAD-S 1.6, 6 runs (98 to 101 atoms): 7,139 to 14,833 s each on 4 vCPUs (Intel Xeon).", "r²SCAN+rVV10 relaxation in VASP, 6 runs (98 to 101 atoms): 444 to 2,503 s each on 16 vCPUs (AMD EPYC, Intel Xeon).", "r²SCAN response to a field in VASP, 4 runs (98 to 101 atoms): 1,513 to 1,940 s each on 16 vCPUs (AMD EPYC, Intel Xeon).", "r²SCAN+rVV10 force constants in VASP, 4 runs (98 to 101 atoms): 874 to 1,874 s each on 16 vCPUs (AMD EPYC, Intel Xeon).", "r²SCAN+rVV10 elastic constants in VASP, 6 runs (98 to 101 atoms): 1,418 to 2,085 s each on 16 vCPUs (AMD EPYC, Intel Xeon).", "HSE06 levels in VASP, 4 runs (98 to 101 atoms): 258 to 324 s each on 16 vCPUs (AMD EPYC, Intel Xeon).", "r²SCAN optical spectrum in VASP, 4 runs (98 to 101 atoms): 1,224 to 2,205 s each on 16 vCPUs (AMD EPYC, Intel Xeon)."]}